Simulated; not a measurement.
{"formula": "CaYAuZn", "space_group": "F-43m", "property": "plasma frequency and Fermi velocity", "method": {"name": "r²SCAN", "program": "The DFT code and BoltzTraP2 26.3.1", "known_error": "In our tests on 28 metals, its plasma frequencies missed the measured ones by 13% in the median and were mostly too high, most of all in the magnets Fe and FeSn, at 1.7 and 2.6 times the measured."}, "notes": ["BoltzTraP2 interpolated the bands from 195 irreducible k-points. The sums over the Fermi surface are at 300 K, without spin–orbit coupling. The plasma frequency is Drude's, unscreened. All electrons are taken to have one mean free path λ, which isn't calculated. Correlations that make electrons heavier are left out."], "values": {"plasma_frequency_eV": 5.01, "rms_fermi_velocity_1e5_m_per_s": 6.23, "resistivity_times_mean_free_path_1e-16_ohm_m2": 12.9}, "structure": {"cell": {"a": 7.164}, "sites": [["Ca", "4a", 0, 0, 0], ["Y", "4b", 0.5, 0.5, 0.5], ["Au", "4c", 0.25, 0.25, 0.25], ["Zn", "4d", 0.75, 0.75, 0.75]], "relaxed_in": "r²SCAN", "starting_structure": "a calculated one from the Open Quantum Materials Database"}, "ground_state": {"method": "r²SCAN", "program": "dft", "energy_above_hull_meV_per_atom": 68, "magnetic_order": "none"}, "notes_on_the_results": {"notes": ["On their own k-mesh, these sums have 0.57 states per eV and atom at the Fermi level."]}, "run_times": {"this_property": ["r²SCAN single point with band energies, 5 runs (4 atoms, 8×8×8 k-mesh): from 7 s (bands at 35 k-points) to 15 s (bands at 320 k-points) on 4 vCPUs (AMD EPYC), summing to 55 s.", "BoltzTraP2, band interpolation and Boltzmann transport, 3 runs (4 atoms, 3 bands): from 8 s (35 irreducible k-points) to 10 s (84 irreducible k-points) on 4 vCPUs (AMD EPYC), summing to 26 s.", "Together these used 5.4 vCPU-minutes."]}}